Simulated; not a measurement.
{"material": "MgAu on Si(001)", "family": "metallic compounds on silicon and germanium", "design": {"semiconductor": "Si", "face": "(001)", "contact": "MgAu"}, "name": "MgAu on Si(001)", "semiconductor": "Si", "semiconductor_face": "(001)", "contact": "MgAu", "contact_structure": "relaxed from COD 1510230", "contact_space_group": "Pm-3m", "spin": "none, so any magnetic order is left out", "terminating_element": null, "segregated_element": null, "method": "Periodic cells of alternating semiconductor and contact, each with two interfaces and its own orientation of the contact, which takes the strain. The learned potential PET-MAD chose each cell's endings and arrangement. Our DFT code then relaxed all but the semiconductor's middle in r²SCAN (PAW, 480 eV). A barrier joins r²SCAN's Fermi level to the bulk's HSE06 band edges through the electrostatic potential in that middle, with spin–orbit coupling in the valence edge. It and the interface energy are means of the cell's two interfaces. The interface energy is against the bulk semiconductor and the strained contact, whose strain energy is the learned potential's, at the chemical potentials given, which are in the middle of any range that is left free, and against the pure element for any added atoms. That with no reservoir has each cell at the potentials that favour it least, of those that the two crystals allow. A relaxation has settled once its forces are under 0.12 eV/Å and the next step promises under 0.03 eV, or once they are under 0.35 eV/Å and two steps have gained under 0.03 eV.", "check_against_measurements": {"summary": "This method failed its comparison with measurements on such contacts. Against published barriers of 12 compound contacts on Si and Ge, half of them sputtered nitrides and most with one reading, it was 0.30 eV off (root mean square). The difference between two contacts was 0.36 eV off, which is worse than the 0.26 eV of predicting none, and had the right sign in only 7 of 18 pairs that differ by 0.2 eV or more. Three of the nitrides, including the worst miss, had an amorphous layer at the interface, which the calculation lacks, but it fails without them too. SiGe and interface energies are unchecked. So these values are this method's, and aren't known to be a real contact's.", "properties": {}}, "notes": ["every interface is clean and at 0 K; the search lets the outer 3 to 4 Å of each crystal mix, which for a reactive metal can take up most or all of the contact, as that may be only 11 Å thick", "the search is short and can miss the lowest arrangement, and the barriers have no image lowering or band bending", "the k-mesh is shifted to leave out the zone's centre, so states at a band's very edge aren't sampled; a negative barrier means that the Fermi level lies in the band, and its size is rough", "VASP supplied the band edges' small steps from the k-mesh to the true extrema, and the spin–orbit shift"], "electron_barrier_eV": 0.49, "hole_barrier_eV": 0.63, "hse06_band_gap_eV": 1.12, "interface_energy_J_per_m2": 0.89, "interface_energy_with_no_reservoir_J_per_m2": 0.96, "values_are": "means over the cells", "cells_without_a_result": 0, "barrier_standard_error_eV": 0.07, "barrier_standard_error_is": "from the 0.14 eV by which such a contact's cells usually scatter", "chemical_potentials_against_the_elements_eV": {"Si": 0.0, "Mg": -0.61, "Au": -0.61}, "cells": [{"contact_face": "(110)", "contact_strains_percent": [1.8, -4.0], "area_angstrom2": 88.8, "formula": "Au35Mg36Si108", "electron_barrier_eV": 0.58, "hole_barrier_eV": 0.54, "interface_energy_J_per_m2": 0.88, "k_mesh": [4, 2, 1], "largest_force_eV_per_angstrom": 0.023, "relaxation_settled": true, "thickest_mixed_layer_angstrom": 0.0, "contact_atoms": 71, "contact_atoms_over_3.6_angstrom_from_the_semiconductors": 48, "structure_from_the_learned_potential": {"lattice_angstrom": [[7.693, 0.0, 0.0], [0.0, 11.539, 0.0], [3.801, 3.092, 39.007]], "species": ["Mg", "Mg", "Au", "Mg", "Mg", "Au", "Mg", "Au", "Mg", "Au", "Au", "Au", "Mg", "Au", "Mg", "Au", "Au", "Mg", "Mg", "Mg", "Mg", "Au", "Au", "Si", "Si", "Si", "Si", "Si", "Si", "Si", "Si", "Si", "Si", "Si", "Si", "Si", "Si", "Si", "Si", "Si", "Si", "Si", "Si", "Si", "Si", "Si", "Si", "Si", "Si", "Si", "Si", "Si", "Si", "Si", "Si", "Si", "Si", "Si", "Si", "Si", "Si", "Si", "Si", "Si", "Si", "Si", "Si", "Si", "Si", "Si", "Si", "Si", "Si", "Si", "Si", "Si", "Si", "Si", "Si", "Si", "Si", "Si", "Si", "Si", "Si", "Si", "Si", "Si", "Si", "Si", "Si", "Si", "Si", "Si", "Si", "Si", "Si", "Si", "Si", "Si", "Si", "Si", "Si", "Si", "Si", "Si", "Si", "Si", "Si", "Si", "Si", "Si", "Si", "Si", "Si", "Si", "Si", "Si", "Si", "Si", "Si", "Si", "Si", "Si", "Si", "Si", "Si", "Si", "Si", "Si", "Si", "Mg", "Mg", "Au", "Au", "Mg", "Mg", "Mg", "Au", "Au", "Au", "Au", "Mg", "Au", "Au", "Au", "Au", "Mg", "Mg", "Au", "Au", "Mg", "Mg", "Mg", "Mg", "Au", "Au", "Au", "Au", "Au", "Au", "Mg", "Mg", "Mg", "Mg", "Mg", "Mg", "Au", "Au", "Au", "Au", "Au", "Au", "Mg", "Mg", "Mg", "Mg", "Mg", "Mg"], "cartesian_positions_angstrom": [[3.296, 0.669, -16.022], [0.675, 2.714, -16.021], [5.821, 7.479, -16.151], [3.313, 6.426, -15.929], [0.648, 8.554, -15.92], [0.704, 11.43, -16.033], [5.81, 4.607, -15.971], [3.286, 3.457, -15.996], [5.865, 10.352, -15.908], [0.628, 5.781, -15.921], [3.312, 9.298, -15.904], [5.817, 1.751, -15.785], [1.948, 4.555, -13.888], [1.993, 7.475, -13.717], [1.946, 10.422, -13.781], [4.553, 11.302, -13.659], [7.069, 3.607, -13.69], [4.634, 8.362, -13.669], [7.164, 0.776, -13.648], [6.998, 6.5, -13.607], [4.422, 2.528, -13.55], [4.566, 5.287, -13.349], [7.051, 9.427, -13.191], [0.594, 3.842, -11.548], [3.296, 11.528, -11.536], [3.13, 3.895, -11.497], [0.659, 7.756, -11.47], [0.792, 11.488, -11.468], [3.125, 7.684, -11.444], [0.082, 5.776, -10.258], [3.732, 1.942, -10.254], [0.146, 1.91, -10.252], [3.754, 9.624, -10.216], [3.705, 5.778, -10.198], [0.145, 9.643, -10.151], [5.783, 1.92, -9.013], [5.758, 5.778, -8.988], [5.778, 9.616, -8.97], [1.935, 1.931, -8.733], [1.882, 5.779, -8.728], [1.966, 9.62, -8.69], [5.772, 3.844, -7.588], [5.772, 11.546, -7.575], [5.771, 7.694, -7.564], [1.912, 3.854, -7.409], [1.94, 0.014, -7.395], [1.923, 7.69, -7.388], [3.889, 0.006, -6.118], [3.876, 3.846, -6.134], [3.881, 7.688, -6.118], [-0.025, 0.005, -6.127], [-0.038, 3.844, -6.126], [-0.034, 7.693, -6.118], [3.846, 1.923, -4.76], [3.846, 5.77, -4.76], [3.846, 9.616, -4.76], [0.0, 1.923, -4.76], [0.0, 5.77, -4.76], [0.0, 9.616, -4.76], [5.77, 9.616, -3.4], [5.77, 1.923, -3.4], [5.77, 5.77, -3.4], [1.923, 9.616, -3.4], [1.923, 1.923, -3.4], [1.923, 5.77, -3.4], [5.77, 11.539, -2.04], [5.77, 3.846, -2.04], [5.77, 7.693, -2.04], [1.923, 11.539, -2.04], [1.923, 3.846, -2.04], [1.923, 7.693, -2.04], [0.0, 7.693, -0.68], [0.0, 0.0, -0.68], [0.0, 3.846, -0.68], [3.846, 7.693, -0.68], [3.846, 0.0, -0.68], [3.846, 3.846, -0.68], [0.0, 9.616, 0.68], [0.0, 1.923, 0.68], [0.0, 5.77, 0.68], [3.846, 9.616, 0.68], [3.846, 1.923, 0.68], [3.846, 5.77, 0.68], [1.923, 5.77, 2.04], [1.923, 9.616, 2.04], [1.923, 1.923, 2.04], [5.77, 5.77, 2.04], [5.77, 9.616, 2.04], [5.77, 1.923, 2.04], [1.923, 7.693, 3.4], [1.923, 11.539, 3.4], [1.923, 3.846, 3.4], [5.77, 7.693, 3.4], [5.77, 11.539, 3.4], [5.77, 3.846, 3.4], [3.846, 3.846, 4.76], [3.846, 7.693, 4.76], [3.846, 0.0, 4.76], [0.0, 3.846, 4.76], [0.0, 7.693, 4.76], [0.0, 0.0, 4.76], [3.869, 5.766, 6.126], [3.887, 9.616, 6.117], [3.879, 1.927, 6.123], [7.648, 5.769, 6.118], [7.667, 9.618, 6.126], [7.657, 1.919, 6.123], [1.903, 5.76, 7.395], [1.921, 1.921, 7.397], [1.94, 9.62, 7.394], [5.764, 5.768, 7.57], [5.767, 1.92, 7.574], [5.77, 9.608, 7.571], [1.92, 7.69, 8.699], [1.977, 0.004, 8.725], [1.866, 3.836, 8.727], [5.797, 11.53, 8.98], [5.734, 3.847, 8.985], [5.764, 7.687, 8.988], [0.159, 11.525, 10.186], [3.679, 3.844, 10.194], [3.713, 7.656, 10.206], [0.121, 7.713, 10.2], [0.056, 3.831, 10.251], [3.785, -0.001, 10.252], [3.028, 5.731, 11.452], [0.796, 9.637, 11.445], [0.635, 1.874, 11.506], [3.211, 1.948, 11.512], [0.579, 5.795, 11.514], [3.25, 9.576, 11.518], [7.116, 3.729, 13.457], [4.424, 0.068, 13.494], [7.049, 0.967, 13.561], [4.481, 2.827, 13.571], [1.912, 7.666, 13.624], [6.932, 9.45, 13.621], [4.575, 5.908, 13.621], [7.174, 6.502, 13.679], [4.343, 8.841, 13.685], [2.045, 4.808, 13.817], [1.783, 10.526, 13.789], [1.918, 1.897, 13.931], [5.793, 4.684, 15.724], [5.733, 10.62, 15.802], [0.61, 8.602, 15.928], [3.195, 6.734, 15.952], [5.76, 1.892, 15.942], [5.762, 7.652, 15.944], [3.234, 0.796, 16.04], [0.604, 2.986, 16.04], [3.253, 3.774, 16.042], [0.587, 0.0, 16.027], [0.609, 5.78, 16.109], [3.192, 9.556, 16.098], [1.93, 4.749, 18.342], [1.886, 10.578, 18.371], [7.008, 6.788, 18.48], [4.502, 2.799, 18.424], [7.001, 0.956, 18.336], [4.504, 8.49, 18.364], [7.012, 3.868, 18.322], [7.003, 9.621, 18.288], [4.521, 5.664, 18.216], [1.919, 1.881, 18.296], [4.495, 11.44, 18.369], [1.886, 7.676, 18.308], [0.645, 2.829, 20.605], [0.62, 8.611, 20.676], [5.756, 4.799, 20.66], [3.195, 0.975, 20.702], [5.752, 10.55, 20.779], [3.214, 6.647, 20.54], [5.783, 1.878, 20.73], [5.736, 7.695, 20.801], [3.174, 3.836, 20.708], [0.606, 11.526, 20.656], [3.206, 9.556, 20.628], [0.668, 5.708, 20.699]]}, "structure_relaxed_in_r2scan": {"lattice_angstrom": [[7.693, 0.0, 0.0], [0.0, 11.539, 0.0], [3.798, 3.083, 39.041]], "species": ["Mg", "Mg", "Au", "Mg", "Mg", "Au", "Mg", "Au", "Mg", "Au", "Au", "Au", "Mg", "Au", "Mg", "Au", "Au", "Mg", "Mg", "Mg", "Mg", "Au", "Au", "Si", "Si", "Si", "Si", "Si", "Si", "Si", "Si", "Si", "Si", "Si", "Si", "Si", "Si", "Si", "Si", "Si", "Si", "Si", "Si", "Si", "Si", "Si", "Si", "Si", "Si", "Si", "Si", "Si", "Si", "Si", "Si", "Si", "Si", "Si", "Si", "Si", "Si", "Si", "Si", "Si", "Si", "Si", "Si", "Si", "Si", "Si", "Si", "Si", "Si", "Si", "Si", "Si", "Si", "Si", "Si", "Si", "Si", "Si", "Si", "Si", "Si", "Si", "Si", "Si", "Si", "Si", "Si", "Si", "Si", "Si", "Si", "Si", "Si", "Si", "Si", "Si", "Si", "Si", "Si", "Si", "Si", "Si", "Si", "Si", "Si", "Si", "Si", "Si", "Si", "Si", "Si", "Si", "Si", "Si", "Si", "Si", "Si", "Si", "Si", "Si", "Si", "Si", "Si", "Si", "Si", "Si", "Si", "Mg", "Mg", "Au", "Au", "Mg", "Mg", "Mg", "Au", "Au", "Au", "Au", "Mg", "Au", "Au", "Au", "Au", "Mg", "Mg", "Au", "Au", "Mg", "Mg", "Mg", "Mg", "Au", "Au", "Au", "Au", "Au", "Au", "Mg", "Mg", "Mg", "Mg", "Mg", "Mg", "Au", "Au", "Au", "Au", "Au", "Au", "Mg", "Mg", "Mg", "Mg", "Mg", "Mg"], "cartesian_positions_angstrom": [[3.28, 0.7, -16.02], [0.674, 2.699, -16.016], [5.819, 7.461, -16.128], [3.307, 6.445, -15.92], [0.644, 8.526, -15.925], [0.7, 11.402, -16.067], [5.811, 4.596, -15.959], [3.274, 3.5, -16.014], [5.86, 10.351, -15.876], [0.636, 5.722, -16.001], [3.3, 9.33, -15.982], [5.812, 1.753, -15.799], [1.933, 4.595, -13.882], [1.985, 7.494, -13.706], [1.939, 10.411, -13.808], [4.517, 11.321, -13.666], [7.081, 3.598, -13.677], [4.597, 8.402, -13.68], [7.16, 0.756, -13.663], [7.015, 6.501, -13.65], [4.425, 2.54, -13.565], [4.568, 5.294, -13.395], [7.034, 9.425, -13.213], [0.61, 3.834, -11.529], [3.281, 11.519, -11.522], [3.13, 3.916, -11.501], [0.663, 7.728, -11.459], [0.8, 11.482, -11.482], [3.114, 7.7, -11.426], [0.091, 5.758, -10.237], [3.736, 1.944, -10.265], [0.156, 1.898, -10.254], [3.74, 9.63, -10.19], [3.702, 5.782, -10.188], [0.144, 9.636, -10.165], [5.787, 1.922, -9.018], [5.76, 5.774, -8.979], [5.778, 9.614, -8.964], [1.942, 1.925, -8.741], [1.886, 5.772, -8.715], [1.951, 9.616, -8.68], [5.774, 3.841, -7.59], [5.77, 11.549, -7.583], [5.774, 7.691, -7.567], [1.918, 3.844, -7.406], [1.935, 0.013, -7.394], [1.923, 7.687, -7.384], [3.89, 0.006, -6.12], [3.882, 3.844, -6.133], [3.886, 7.689, -6.119], [-0.033, 0.007, -6.128], [-0.038, 3.841, -6.127], [-0.036, 7.692, -6.116], [3.846, 1.923, -4.76], [3.846, 5.77, -4.76], [3.846, 9.616, -4.76], [0.0, 1.923, -4.76], [0.0, 5.77, -4.76], [0.0, 9.616, -4.76], [5.77, 9.616, -3.4], [5.77, 1.923, -3.4], [5.77, 5.77, -3.4], [1.923, 9.616, -3.4], [1.923, 1.923, -3.4], [1.923, 5.77, -3.4], [5.77, 11.539, -2.04], [5.77, 3.846, -2.04], [5.77, 7.693, -2.04], [1.923, 11.539, -2.04], [1.923, 3.846, -2.04], [1.923, 7.693, -2.04], [0.0, 7.693, -0.68], [0.0, 0.0, -0.68], [0.0, 3.846, -0.68], [3.846, 7.693, -0.68], [3.846, 0.0, -0.68], [3.846, 3.846, -0.68], [0.0, 9.616, 0.68], [0.0, 1.923, 0.68], [0.0, 5.77, 0.68], [3.846, 9.616, 0.68], [3.846, 1.923, 0.68], [3.846, 5.77, 0.68], [1.923, 5.77, 2.04], [1.923, 9.616, 2.04], [1.923, 1.923, 2.04], [5.77, 5.77, 2.04], [5.77, 9.616, 2.04], [5.77, 1.923, 2.04], [1.923, 7.693, 3.4], [1.923, 11.539, 3.4], [1.923, 3.846, 3.4], [5.77, 7.693, 3.4], [5.77, 11.539, 3.4], [5.77, 3.846, 3.4], [3.846, 3.846, 4.76], [3.846, 7.693, 4.76], [3.846, 0.0, 4.76], [0.0, 3.846, 4.76], [0.0, 7.693, 4.76], [0.0, 0.0, 4.76], [3.876, 5.765, 6.128], [3.886, 9.616, 6.114], [3.884, 1.928, 6.121], [7.648, 5.77, 6.118], [7.658, 9.618, 6.129], [7.654, 1.918, 6.122], [1.906, 5.76, 7.395], [1.923, 1.92, 7.39], [1.937, 9.62, 7.391], [5.769, 5.768, 7.576], [5.768, 1.92, 7.576], [5.76, 9.612, 7.574], [1.921, 7.691, 8.693], [1.98, 0.002, 8.714], [1.866, 3.835, 8.716], [5.79, 11.535, 8.977], [5.743, 3.843, 8.979], [5.757, 7.69, 8.981], [0.162, 11.528, 10.167], [3.679, 3.846, 10.175], [3.705, 7.65, 10.208], [0.122, 7.725, 10.184], [0.071, 3.834, 10.255], [3.772, 0.003, 10.255], [3.016, 5.718, 11.448], [0.795, 9.643, 11.435], [0.658, 1.863, 11.497], [3.198, 1.964, 11.504], [0.578, 5.816, 11.505], [3.249, 9.576, 11.519], [7.099, 3.704, 13.449], [4.44, 0.092, 13.525], [7.086, 0.923, 13.58], [4.454, 2.863, 13.581], [1.92, 7.652, 13.637], [6.94, 9.437, 13.63], [4.577, 5.928, 13.612], [7.213, 6.46, 13.714], [4.32, 8.88, 13.745], [2.031, 4.79, 13.846], [1.809, 10.512, 13.786], [1.928, 1.89, 13.931], [5.802, 4.687, 15.718], [5.733, 10.622, 15.859], [0.629, 8.59, 15.935], [3.197, 6.734, 15.976], [5.773, 1.902, 15.926], [5.771, 7.64, 15.922], [3.234, 0.861, 16.091], [0.62, 2.975, 16.055], [3.264, 3.786, 16.06], [0.601, -0.018, 16.022], [0.608, 5.769, 16.139], [3.183, 9.587, 16.123], [1.932, 4.757, 18.343], [1.888, 10.594, 18.382], [7.011, 6.768, 18.513], [4.498, 2.817, 18.449], [6.99, 0.91, 18.304], [4.51, 8.507, 18.355], [7.011, 3.857, 18.323], [7.02, 9.601, 18.305], [4.524, 5.673, 18.228], [1.904, 1.894, 18.326], [4.49, 11.44, 18.393], [1.888, 7.677, 18.325], [0.653, 2.837, 20.655], [0.631, 8.603, 20.724], [5.755, 4.789, 20.702], [3.179, 0.986, 20.744], [5.755, 10.55, 20.84], [3.205, 6.656, 20.572], [5.786, 1.876, 20.72], [5.738, 7.686, 20.798], [3.173, 3.844, 20.728], [0.607, 11.516, 20.669], [3.203, 9.568, 20.641], [0.665, 5.708, 20.726]]}}, {"contact_face": "(110)", "contact_strains_percent": [1.8, -4.0], "area_angstrom2": 88.8, "formula": "Au36Mg37Si96", "electron_barrier_eV": 0.46, "hole_barrier_eV": 0.66, "interface_energy_J_per_m2": 0.89, "rough_electron_barriers_at_the_semiconductors_upper_and_lower_faces_from_the_field_in_its_middle_eV": [0.28, 0.63], "k_mesh": [6, 2, 1], "largest_force_eV_per_angstrom": 0.035, "relaxation_settled": true, "thickest_mixed_layer_angstrom": 0.3, "contact_atoms": 73, "contact_atoms_over_3.6_angstrom_from_the_semiconductors": 48, "structure_from_the_learned_potential": {"lattice_angstrom": [[3.846, 3.846, 0.0], [-11.539, 11.539, 0.0], [-0.896, 2.74, 36.604]], "species": ["Au", "Mg", "Mg", "Mg", "Mg", "Au", "Mg", "Mg", "Au", "Au", "Au", "Au", "Au", "Au", "Au", "Au", "Au", "Mg", "Au", "Mg", "Mg", "Mg", "Mg", "Mg", "Si", "Si", "Si", "Si", "Si", "Si", "Si", "Si", "Si", "Si", "Si", "Si", "Si", "Si", "Si", "Si", "Si", "Si", "Si", "Si", "Si", "Si", "Si", "Si", "Si", "Si", "Si", "Si", "Si", "Si", "Si", "Si", "Si", "Si", "Si", "Si", "Si", "Si", "Si", "Si", "Si", "Si", "Si", "Si", "Si", "Si", "Si", "Si", "Si", "Si", "Si", "Si", "Si", "Si", "Si", "Si", "Si", "Si", "Si", "Si", "Si", "Si", "Si", "Si", "Si", "Si", "Si", "Si", "Si", "Si", "Si", "Si", "Si", "Si", "Si", "Si", "Si", "Si", "Si", "Si", "Si", "Si", "Si", "Si", "Si", "Si", "Si", "Si", "Si", "Si", "Mg", "Si", "Si", "Si", "Si", "Si", "Si", "Au", "Mg", "Au", "Mg", "Au", "Mg", "Mg", "Mg", "Mg", "Au", "Au", "Au", "Au", "Au", "Au", "Au", "Mg", "Au", "Mg", "Au", "Mg", "Mg", "Mg", "Mg", "Au", "Au", "Au", "Au", "Au", "Au", "Mg", "Mg", "Mg", "Mg", "Mg", "Mg", "Au", "Au", "Au", "Au", "Au", "Au", "Mg", "Mg", "Mg", "Mg", "Mg", "Mg"], "cartesian_positions_angstrom": [[-5.439, 6.342, -15.02], [-0.549, 3.238, -14.816], [-9.607, 9.612, -14.869], [-6.489, 8.999, -14.946], [2.521, 2.511, -14.802], [1.421, 5.141, -14.871], [-3.416, 8.197, -14.693], [-3.901, 3.879, -14.668], [-1.866, 5.698, -14.716], [0.613, 0.567, -14.571], [-7.645, 11.524, -14.546], [-4.534, 10.886, -14.556], [-7.356, 13.786, -12.603], [0.656, 2.596, -12.505], [-7.976, 9.378, -12.579], [-3.84, 6.094, -12.659], [0.053, 5.592, -12.523], [-6.382, 7.118, -12.496], [-4.162, 8.866, -12.069], [2.669, 4.51, -12.173], [-6.01, 11.196, -12.141], [-9.291, 11.832, -12.116], [-2.183, 3.921, -11.956], [-1.634, 7.602, -11.722], [-7.664, 13.396, -10.268], [-3.865, 5.654, -10.281], [-7.704, 8.904, -10.176], [0.032, 2.674, -10.12], [0.001, 5.156, -10.125], [-3.874, 10.251, -10.057], [1.963, 1.993, -8.892], [-1.902, 1.933, -8.868], [-5.772, 13.38, -8.888], [-5.749, 5.83, -8.863], [-5.811, 9.601, -8.842], [-1.957, 5.723, -8.881], [-9.605, 11.536, -7.572], [-1.926, 7.696, -7.544], [2.003, 3.869, -7.466], [-5.844, 11.519, -7.456], [-1.975, 3.836, -7.466], [-5.713, 7.706, -7.446], [-7.703, 7.686, -6.141], [-7.74, 11.543, -6.112], [-3.882, 3.846, -6.118], [-3.806, 7.694, -6.11], [-11.482, 11.54, -6.121], [0.011, 3.849, -6.149], [-7.693, 9.616, -4.76], [-7.693, 13.462, -4.76], [-3.846, 5.77, -4.76], [-3.846, 9.616, -4.76], [0.0, 1.923, -4.76], [0.0, 5.77, -4.76], [-5.77, 5.77, -3.4], [-5.77, 9.616, -3.4], [-1.923, 1.923, -3.4], [-1.923, 5.77, -3.4], [-9.616, 9.616, -3.4], [-9.616, 13.462, -3.4], [-5.77, 7.693, -2.04], [-5.77, 11.539, -2.04], [-1.923, 3.846, -2.04], [-1.923, 7.693, -2.04], [-9.616, 11.539, -2.04], [1.923, 3.846, -2.04], [-3.846, 3.846, -0.68], [-3.846, 7.693, -0.68], [-11.539, 11.539, -0.68], [0.0, 3.846, -0.68], [-7.693, 7.693, -0.68], [-7.693, 11.539, -0.68], [-3.846, 5.77, 0.68], [-3.846, 9.616, 0.68], [0.0, 1.923, 0.68], [0.0, 5.77, 0.68], [-7.693, 9.616, 0.68], [-7.693, 13.462, 0.68], [-1.923, 1.923, 2.04], [-1.923, 5.77, 2.04], [-9.616, 9.616, 2.04], [-9.616, 13.462, 2.04], [-5.77, 5.77, 2.04], [-5.77, 9.616, 2.04], [-1.923, 3.846, 3.4], [-1.923, 7.693, 3.4], [-9.616, 11.539, 3.4], [1.923, 3.846, 3.4], [-5.77, 7.693, 3.4], [-5.77, 11.539, 3.4], [-11.539, 11.539, 4.76], [0.0, 3.846, 4.76], [-7.693, 7.693, 4.76], [-7.693, 11.539, 4.76], [-3.846, 3.846, 4.76], [-3.846, 7.693, 4.76], [-0.027, 1.923, 6.166], [-0.006, 5.77, 6.07], [-7.679, 9.615, 6.16], [-7.697, 13.459, 6.08], [-3.836, 5.775, 6.176], [-3.842, 9.613, 6.084], [-5.703, 9.595, 7.489], [-5.83, 13.427, 7.479], [-9.564, 13.471, 7.48], [1.831, 5.796, 7.49], [-1.986, 9.62, 7.496], [-1.835, 5.785, 7.502], [-5.78, 7.686, 8.88], [-9.644, 11.519, 8.865], [-1.934, 3.87, 8.879], [-1.871, 7.714, 8.886], [-5.762, 11.491, 8.898], [1.88, 3.875, 8.877], [-7.738, 13.433, 9.917], [-3.82, 7.071, 10.092], [-7.724, 10.733, 10.142], [-0.027, 0.764, 10.135], [-7.69, 8.21, 10.24], [-0.037, 3.251, 10.182], [-3.809, 4.556, 10.208], [-3.519, 8.548, 12.049], [-5.985, 9.775, 12.248], [-7.955, 14.823, 12.254], [-1.794, 6.305, 12.337], [-7.698, 11.955, 12.293], [-9.279, 9.676, 12.456], [1.756, 5.414, 12.42], [-5.061, 6.326, 12.568], [1.37, 1.618, 12.488], [-3.72, 11.343, 12.604], [-3.453, 4.036, 12.587], [-0.398, 3.795, 12.537], [-5.878, 11.444, 14.659], [-3.155, 6.349, 14.79], [-0.108, 5.788, 14.612], [-0.423, 1.186, 14.632], [-4.265, 9.039, 14.726], [-9.157, 11.556, 14.72], [-7.484, 13.75, 14.791], [-6.066, 6.991, 15.069], [1.224, 3.363, 14.91], [-1.192, 8.244, 14.989], [-1.878, 3.724, 14.929], [-7.569, 9.304, 14.925], [-9.49, 9.719, 17.015], [-5.97, 9.073, 17.205], [-8.715, 14.301, 17.235], [-3.365, 4.054, 17.304], [-0.197, 3.432, 17.297], [-2.864, 8.648, 17.202], [-7.453, 11.573, 17.062], [-4.194, 11.112, 17.132], [-10.589, 12.35, 17.005], [-1.503, 6.021, 17.146], [1.701, 5.381, 17.059], [-4.634, 6.58, 17.316], [-5.835, 11.229, 19.391], [-6.436, 6.892, 19.589], [-9.041, 12.034, 19.316], [0.167, 5.706, 19.417], [-0.55, 1.118, 19.388], [-3.109, 6.263, 19.613], [-7.88, 9.419, 19.384], [-4.43, 8.765, 19.567], [-7.055, 13.901, 19.531], [-1.715, 3.732, 19.574], [1.353, 3.08, 19.652], [-1.231, 8.225, 19.532]]}, "structure_relaxed_in_r2scan": {"lattice_angstrom": [[3.846, 3.846, 0.0], [-11.539, 11.539, 0.0], [-0.87, 2.836, 36.577]], "species": ["Au", "Mg", "Mg", "Mg", "Mg", "Au", "Mg", "Mg", "Au", "Au", "Au", "Au", "Au", "Au", "Au", "Au", "Au", "Mg", "Au", "Mg", "Mg", "Mg", "Mg", "Mg", "Si", "Si", "Si", "Si", "Si", "Si", "Si", "Si", "Si", "Si", "Si", "Si", "Si", "Si", "Si", "Si", "Si", "Si", "Si", "Si", "Si", "Si", "Si", "Si", "Si", "Si", "Si", "Si", "Si", "Si", "Si", "Si", "Si", "Si", "Si", "Si", "Si", "Si", "Si", "Si", "Si", "Si", "Si", "Si", "Si", "Si", "Si", "Si", "Si", "Si", "Si", "Si", "Si", "Si", "Si", "Si", "Si", "Si", "Si", "Si", "Si", "Si", "Si", "Si", "Si", "Si", "Si", "Si", "Si", "Si", "Si", "Si", "Si", "Si", "Si", "Si", "Si", "Si", "Si", "Si", "Si", "Si", "Si", "Si", "Si", "Si", "Si", "Si", "Si", "Si", "Mg", "Si", "Si", "Si", "Si", "Si", "Si", "Au", "Mg", "Au", "Mg", "Au", "Mg", "Mg", "Mg", "Mg", "Au", "Au", "Au", "Au", "Au", "Au", "Au", "Mg", "Au", "Mg", "Au", "Mg", "Mg", "Mg", "Mg", "Au", "Au", "Au", "Au", "Au", "Au", "Mg", "Mg", "Mg", "Mg", "Mg", "Mg", "Au", "Au", "Au", "Au", "Au", "Au", "Mg", "Mg", "Mg", "Mg", "Mg", "Mg"], "cartesian_positions_angstrom": [[-5.403, 6.308, -14.991], [-0.628, 3.171, -14.8], [-9.578, 9.596, -14.85], [-6.461, 8.996, -14.898], [2.514, 2.465, -14.766], [1.376, 5.019, -14.826], [-3.385, 8.171, -14.692], [-3.913, 3.842, -14.683], [-1.886, 5.662, -14.666], [0.602, 0.544, -14.619], [-7.639, 11.533, -14.591], [-4.504, 10.892, -14.635], [-7.317, 13.755, -12.566], [0.651, 2.589, -12.513], [-7.991, 9.408, -12.566], [-3.834, 6.111, -12.631], [0.051, 5.608, -12.498], [-6.386, 7.133, -12.497], [-4.212, 8.917, -12.112], [2.672, 4.489, -12.23], [-5.983, 11.182, -12.209], [-9.296, 11.854, -12.14], [-2.165, 3.939, -12.0], [-1.64, 7.632, -11.745], [-7.674, 13.395, -10.24], [-3.852, 5.653, -10.259], [-7.708, 8.899, -10.167], [0.029, 2.689, -10.123], [-0.006, 5.171, -10.1], [-3.872, 10.239, -10.043], [1.949, 1.997, -8.879], [-1.898, 1.942, -8.867], [-5.772, 13.377, -8.873], [-5.742, 5.842, -8.85], [-5.821, 9.607, -8.838], [-1.956, 5.739, -8.856], [-9.615, 11.536, -7.564], [-1.925, 7.709, -7.53], [1.995, 3.876, -7.462], [-5.843, 11.516, -7.446], [-1.971, 3.842, -7.46], [-5.716, 7.713, -7.441], [-7.702, 7.688, -6.138], [-7.744, 11.544, -6.111], [-3.878, 3.848, -6.113], [-3.808, 7.696, -6.105], [-11.49, 11.538, -6.117], [0.01, 3.851, -6.145], [-7.693, 9.616, -4.76], [-7.693, 13.462, -4.76], [-3.846, 5.77, -4.76], [-3.846, 9.616, -4.76], [0.0, 1.923, -4.76], [0.0, 5.77, -4.76], [-5.77, 5.77, -3.4], [-5.77, 9.616, -3.4], [-1.923, 1.923, -3.4], [-1.923, 5.77, -3.4], [-9.616, 9.616, -3.4], [-9.616, 13.462, -3.4], [-5.77, 7.693, -2.04], [-5.77, 11.539, -2.04], [-1.923, 3.846, -2.04], [-1.923, 7.693, -2.04], [-9.616, 11.539, -2.04], [1.923, 3.846, -2.04], [-3.846, 3.846, -0.68], [-3.846, 7.693, -0.68], [-11.539, 11.539, -0.68], [0.0, 3.846, -0.68], [-7.693, 7.693, -0.68], [-7.693, 11.539, -0.68], [-3.846, 5.77, 0.68], [-3.846, 9.616, 0.68], [0.0, 1.923, 0.68], [0.0, 5.77, 0.68], [-7.693, 9.616, 0.68], [-7.693, 13.462, 0.68], [-1.923, 1.923, 2.04], [-1.923, 5.77, 2.04], [-9.616, 9.616, 2.04], [-9.616, 13.462, 2.04], [-5.77, 5.77, 2.04], [-5.77, 9.616, 2.04], [-1.923, 3.846, 3.4], [-1.923, 7.693, 3.4], [-9.616, 11.539, 3.4], [1.923, 3.846, 3.4], [-5.77, 7.693, 3.4], [-5.77, 11.539, 3.4], [-11.539, 11.539, 4.76], [0.0, 3.846, 4.76], [-7.693, 7.693, 4.76], [-7.693, 11.539, 4.76], [-3.846, 3.846, 4.76], [-3.846, 7.693, 4.76], [-0.027, 1.923, 6.17], [-0.007, 5.77, 6.068], [-7.675, 9.612, 6.157], [-7.694, 13.459, 6.08], [-3.84, 5.773, 6.174], [-3.843, 9.611, 6.08], [-5.706, 9.581, 7.485], [-5.817, 13.415, 7.472], [-9.565, 13.476, 7.481], [1.834, 5.8, 7.486], [-1.986, 9.606, 7.489], [-1.843, 5.777, 7.493], [-5.791, 7.667, 8.873], [-9.64, 11.51, 8.852], [-1.937, 3.867, 8.878], [-1.872, 7.699, 8.878], [-5.759, 11.477, 8.892], [1.87, 3.886, 8.879], [-7.732, 13.415, 9.971], [-3.828, 7.052, 10.072], [-7.727, 10.715, 10.14], [-0.014, 0.746, 10.124], [-7.698, 8.198, 10.244], [-0.039, 3.24, 10.188], [-3.822, 4.553, 10.201], [-3.517, 8.539, 12.019], [-5.986, 9.762, 12.254], [-8.008, 14.815, 12.267], [-1.806, 6.29, 12.387], [-7.692, 11.939, 12.306], [-9.285, 9.677, 12.47], [1.754, 5.407, 12.45], [-5.065, 6.32, 12.561], [1.338, 1.583, 12.516], [-3.73, 11.321, 12.598], [-3.46, 4.004, 12.57], [-0.423, 3.81, 12.525], [-5.859, 11.455, 14.675], [-3.163, 6.356, 14.842], [-0.077, 5.768, 14.644], [-0.462, 1.18, 14.687], [-4.267, 9.045, 14.719], [-9.17, 11.599, 14.741], [-7.459, 13.753, 14.792], [-6.072, 6.993, 15.054], [1.229, 3.324, 14.901], [-1.187, 8.234, 14.95], [-1.881, 3.731, 14.91], [-7.569, 9.322, 14.917], [-9.47, 9.764, 17.058], [-5.962, 9.098, 17.206], [-8.687, 14.294, 17.23], [-3.405, 4.079, 17.259], [-0.238, 3.431, 17.256], [-2.828, 8.644, 17.166], [-7.415, 11.591, 17.053], [-4.188, 11.129, 17.126], [-10.589, 12.372, 17.034], [-1.511, 6.023, 17.152], [1.678, 5.368, 17.076], [-4.638, 6.612, 17.305], [-5.804, 11.306, 19.411], [-6.424, 6.952, 19.533], [-9.002, 12.033, 19.305], [0.138, 5.738, 19.445], [-0.558, 1.154, 19.455], [-3.098, 6.297, 19.575], [-7.822, 9.463, 19.384], [-4.394, 8.805, 19.547], [-7.044, 13.942, 19.515], [-1.746, 3.762, 19.549], [1.355, 3.106, 19.594], [-1.235, 8.269, 19.532]]}}, {"contact_face": "(110)", "contact_strains_percent": [3.4, -5.5], "area_angstrom2": 74.0, "formula": "Au30Mg30Si90", "electron_barrier_eV": 0.51, "hole_barrier_eV": 0.61, "interface_energy_J_per_m2": 0.87, "k_mesh": [6, 2, 1], "largest_force_eV_per_angstrom": 0.029, "relaxation_settled": true, "thickest_mixed_layer_angstrom": 0.0, "contact_atoms": 60, "contact_atoms_over_3.6_angstrom_from_the_semiconductors": 40, "structure_from_the_learned_potential": {"lattice_angstrom": [[3.846, 3.846, 0.0], [-11.539, 7.693, 0.0], [-4.953, 5.963, 39.374]], "species": ["Mg", "Mg", "Au", "Mg", "Mg", "Au", "Au", "Mg", "Au", "Au", "Au", "Au", "Au", "Mg", "Au", "Mg", "Mg", "Mg", "Au", "Mg", "Si", "Si", "Si", "Si", "Si", "Si", "Si", "Si", "Si", "Si", "Si", "Si", "Si", "Si", "Si", "Si", "Si", "Si", "Si", "Si", "Si", "Si", "Si", "Si", "Si", "Si", "Si", "Si", "Si", "Si", "Si", "Si", "Si", "Si", "Si", "Si", "Si", "Si", "Si", "Si", "Si", "Si", "Si", "Si", "Si", "Si", "Si", "Si", "Si", "Si", "Si", "Si", "Si", "Si", "Si", "Si", "Si", "Si", "Si", "Si", "Si", "Si", "Si", "Si", "Si", "Si", "Si", "Si", "Si", "Si", "Si", "Si", "Si", "Si", "Si", "Si", "Si", "Si", "Si", "Si", "Si", "Si", "Si", "Si", "Si", "Si", "Si", "Si", "Si", "Si", "Au", "Mg", "Mg", "Mg", "Au", "Mg", "Au", "Au", "Au", "Mg", "Au", "Au", "Mg", "Au", "Mg", "Mg", "Mg", "Mg", "Au", "Au", "Au", "Au", "Au", "Au", "Au", "Mg", "Mg", "Mg", "Mg", "Mg", "Au", "Au", "Au", "Au", "Au", "Mg", "Mg", "Mg", "Mg", "Mg"], "cartesian_positions_angstrom": [[-6.936, 8.974, -14.838], [-1.353, 2.739, -14.908], [-2.423, 5.44, -15.0], [-7.656, 4.195, -14.696], [1.661, 1.999, -14.94], [-8.804, 6.989, -15.016], [-5.852, 6.274, -14.807], [-4.443, 3.639, -14.416], [-0.362, 0.144, -14.572], [0.458, 4.759, -14.705], [-7.741, 6.113, -12.589], [0.22, 2.381, -12.604], [-3.968, 5.994, -12.659], [-1.379, 4.774, -12.492], [-8.245, 9.681, -12.462], [-10.053, 7.579, -12.464], [-1.976, 0.823, -12.307], [-5.762, 8.008, -12.064], [-3.715, 3.216, -11.638], [-6.275, 4.116, -11.531], [-3.826, 5.484, -10.291], [-7.728, 9.001, -10.157], [0.026, 5.206, -10.002], [0.024, 2.692, -10.186], [-7.703, 6.484, -10.162], [-5.78, 9.638, -8.895], [-1.963, 5.7, -8.831], [-1.851, 1.956, -8.835], [-5.748, 5.812, -8.906], [1.906, 1.957, -8.876], [-1.951, 7.703, -7.543], [-5.707, 7.722, -7.497], [-9.692, 7.713, -7.509], [2.025, 3.858, -7.483], [-1.972, 3.831, -7.418], [3.864, 3.844, -6.071], [-3.825, 7.695, -6.115], [-7.697, 7.698, -6.173], [0.029, 3.848, -6.147], [-3.898, 3.844, -6.111], [0.0, 1.923, -4.76], [-7.693, 5.77, -4.76], [-7.693, 9.616, -4.76], [0.0, 5.77, -4.76], [-3.846, 5.77, -4.76], [-5.77, 9.616, -3.4], [-1.923, 5.77, -3.4], [-5.77, 5.77, -3.4], [1.923, 1.923, -3.4], [-1.923, 1.923, -3.4], [-9.616, 7.693, -2.04], [-1.923, 7.693, -2.04], [-5.77, 7.693, -2.04], [1.923, 3.846, -2.04], [-1.923, 3.846, -2.04], [-3.846, 7.693, -0.68], [0.0, 3.846, -0.68], [-3.846, 3.846, -0.68], [-7.693, 7.693, -0.68], [3.846, 3.846, -0.68], [-7.693, 5.77, 0.68], [0.0, 5.77, 0.68], [-3.846, 5.77, 0.68], [-7.693, 9.616, 0.68], [0.0, 1.923, 0.68], [-1.923, 5.77, 2.04], [1.923, 1.923, 2.04], [-1.923, 1.923, 2.04], [-5.77, 5.77, 2.04], [-5.77, 9.616, 2.04], [-1.923, 7.693, 3.4], [1.923, 3.846, 3.4], [-1.923, 3.846, 3.4], [-5.77, 7.693, 3.4], [-9.616, 7.693, 3.4], [0.0, 3.846, 4.76], [-7.693, 7.693, 4.76], [3.846, 3.846, 4.76], [-3.846, 3.846, 4.76], [-3.846, 7.693, 4.76], [0.001, 5.762, 6.126], [-7.685, 9.607, 6.126], [0.004, 1.931, 6.122], [-3.855, 5.771, 6.114], [-7.704, 5.774, 6.129], [-1.937, 5.74, 7.471], [-5.776, 5.8, 7.479], [-9.609, 9.613, 7.479], [-1.914, 1.93, 7.489], [-5.774, 9.589, 7.512], [-1.935, 7.691, 8.764], [1.973, 3.847, 8.833], [-9.639, 7.688, 8.841], [-1.965, 3.838, 8.885], [-5.759, 7.681, 8.927], [-3.744, 7.668, 10.227], [-3.966, 3.84, 10.216], [0.043, 3.864, 10.142], [-7.759, 7.664, 10.23], [-11.516, 7.677, 10.265], [-3.844, 5.746, 11.613], [-7.657, 5.744, 11.605], [-0.089, 5.733, 11.567], [0.028, 1.988, 11.543], [-7.721, 9.569, 11.637], [-1.968, 4.971, 12.906], [-5.719, 8.928, 12.87], [-1.959, 2.463, 12.729], [-5.746, 6.386, 12.91], [1.876, 2.174, 13.019], [1.762, 4.387, 14.307], [-7.186, 11.18, 14.14], [-3.605, 7.481, 15.114], [-0.07, 6.662, 15.006], [-5.452, 5.476, 15.164], [-0.57, 2.776, 15.228], [-4.947, 9.873, 15.095], [-2.252, 5.072, 15.343], [-9.519, 9.213, 15.351], [-6.963, 8.052, 15.298], [-2.523, 2.778, 17.426], [-1.747, 7.318, 17.253], [2.35, 3.976, 17.117], [-5.195, 8.073, 17.52], [-3.831, 5.499, 17.6], [-9.85, 7.149, 17.388], [-6.943, 5.984, 17.464], [-0.699, 4.769, 17.658], [0.417, 2.07, 17.731], [-7.991, 9.153, 17.719], [1.037, 4.347, 19.718], [-7.613, 11.357, 19.668], [-2.312, 5.186, 19.964], [-5.382, 6.036, 19.916], [-8.363, 6.643, 19.764], [-1.037, 2.543, 20.004], [-9.526, 9.397, 20.047], [-0.28, 7.04, 19.778], [-3.327, 7.823, 19.71], [-6.53, 8.656, 19.964], [0.574, 2.167, 22.492], [-8.093, 9.106, 22.456], [-2.605, 2.938, 22.301], [-1.852, 7.335, 22.088], [-4.795, 8.25, 22.055], [2.442, 4.129, 22.2], [-6.042, 10.914, 22.073], [-0.582, 4.774, 22.122], [-3.916, 5.547, 22.248], [-6.852, 6.432, 22.295]]}, "structure_relaxed_in_r2scan": {"lattice_angstrom": [[3.846, 3.846, 0.0], [-11.539, 7.693, 0.0], [-4.966, 5.871, 39.348]], "species": ["Mg", "Mg", "Au", "Mg", "Mg", "Au", "Au", "Mg", "Au", "Au", "Au", "Au", "Au", "Mg", "Au", "Mg", "Mg", "Mg", "Au", "Mg", "Si", "Si", "Si", "Si", "Si", "Si", "Si", "Si", "Si", "Si", "Si", "Si", "Si", "Si", "Si", "Si", "Si", "Si", "Si", "Si", "Si", "Si", "Si", "Si", "Si", "Si", "Si", "Si", "Si", "Si", "Si", "Si", "Si", "Si", "Si", "Si", "Si", "Si", "Si", "Si", "Si", "Si", "Si", "Si", "Si", "Si", "Si", "Si", "Si", "Si", "Si", "Si", "Si", "Si", "Si", "Si", "Si", "Si", "Si", "Si", "Si", "Si", "Si", "Si", "Si", "Si", "Si", "Si", "Si", "Si", "Si", "Si", "Si", "Si", "Si", "Si", "Si", "Si", "Si", "Si", "Si", "Si", "Si", "Si", "Si", "Si", "Si", "Si", "Si", "Si", "Au", "Mg", "Mg", "Mg", "Au", "Mg", "Au", "Au", "Au", "Mg", "Au", "Au", "Mg", "Au", "Mg", "Mg", "Mg", "Mg", "Au", "Au", "Au", "Au", "Au", "Au", "Au", "Mg", "Mg", "Mg", "Mg", "Mg", "Au", "Au", "Au", "Au", "Au", "Mg", "Mg", "Mg", "Mg", "Mg"], "cartesian_positions_angstrom": [[-6.936, 8.988, -14.844], [-1.382, 2.734, -14.874], [-2.437, 5.468, -14.981], [-7.656, 4.198, -14.706], [1.649, 2.025, -14.905], [-8.806, 7.014, -14.996], [-5.857, 6.294, -14.755], [-4.444, 3.651, -14.43], [-0.342, 0.139, -14.604], [0.434, 4.746, -14.74], [-7.745, 6.12, -12.582], [0.201, 2.357, -12.584], [-3.951, 5.994, -12.626], [-1.364, 4.782, -12.512], [-8.266, 9.681, -12.464], [-10.072, 7.576, -12.489], [-1.995, 0.795, -12.347], [-5.767, 8.008, -12.106], [-3.683, 3.198, -11.64], [-6.226, 4.138, -11.592], [-3.834, 5.464, -10.272], [-7.732, 8.983, -10.16], [0.024, 5.219, -9.96], [0.016, 2.724, -10.186], [-7.708, 6.478, -10.148], [-5.79, 9.631, -8.888], [-1.978, 5.69, -8.813], [-1.842, 1.966, -8.822], [-5.755, 5.797, -8.894], [1.897, 1.956, -8.879], [-1.959, 7.695, -7.531], [-5.714, 7.712, -7.495], [-9.696, 7.714, -7.508], [2.029, 3.857, -7.484], [-1.973, 3.827, -7.404], [3.862, 3.844, -6.067], [-3.833, 7.69, -6.108], [-7.704, 7.699, -6.178], [0.032, 3.848, -6.148], [-3.903, 3.843, -6.107], [0.0, 1.923, -4.76], [-7.693, 5.77, -4.76], [-7.693, 9.616, -4.76], [0.0, 5.77, -4.76], [-3.846, 5.77, -4.76], [-5.77, 9.616, -3.4], [-1.923, 5.77, -3.4], [-5.77, 5.77, -3.4], [1.923, 1.923, -3.4], [-1.923, 1.923, -3.4], [-9.616, 7.693, -2.04], [-1.923, 7.693, -2.04], [-5.77, 7.693, -2.04], [1.923, 3.846, -2.04], [-1.923, 3.846, -2.04], [-3.846, 7.693, -0.68], [0.0, 3.846, -0.68], [-3.846, 3.846, -0.68], [-7.693, 7.693, -0.68], [3.846, 3.846, -0.68], [-7.693, 5.77, 0.68], [0.0, 5.77, 0.68], [-3.846, 5.77, 0.68], [-7.693, 9.616, 0.68], [0.0, 1.923, 0.68], [-1.923, 5.77, 2.04], [1.923, 1.923, 2.04], [-1.923, 1.923, 2.04], [-5.77, 5.77, 2.04], [-5.77, 9.616, 2.04], [-1.923, 7.693, 3.4], [1.923, 3.846, 3.4], [-1.923, 3.846, 3.4], [-5.77, 7.693, 3.4], [-9.616, 7.693, 3.4], [0.0, 3.846, 4.76], [-7.693, 7.693, 4.76], [3.846, 3.846, 4.76], [-3.846, 3.846, 4.76], [-3.846, 7.693, 4.76], [0.0, 5.761, 6.128], [-7.681, 9.608, 6.126], [0.003, 1.933, 6.122], [-3.855, 5.772, 6.114], [-7.698, 5.775, 6.13], [-1.939, 5.739, 7.473], [-5.77, 5.805, 7.485], [-9.607, 9.617, 7.476], [-1.916, 1.94, 7.49], [-5.768, 9.591, 7.513], [-1.931, 7.693, 8.764], [1.977, 3.853, 8.827], [-9.631, 7.694, 8.834], [-1.965, 3.845, 8.891], [-5.748, 7.686, 8.932], [-3.738, 7.672, 10.23], [-3.965, 3.842, 10.22], [0.047, 3.872, 10.133], [-7.748, 7.669, 10.223], [-11.51, 7.681, 10.255], [-3.831, 5.751, 11.618], [-7.644, 5.757, 11.604], [-0.094, 5.73, 11.564], [0.048, 1.996, 11.525], [-7.709, 9.576, 11.628], [-1.956, 4.944, 12.912], [-5.713, 8.941, 12.857], [-1.945, 2.456, 12.686], [-5.738, 6.414, 12.912], [1.891, 2.2, 12.999], [1.725, 4.408, 14.301], [-7.23, 11.175, 14.199], [-3.598, 7.509, 15.136], [-0.071, 6.698, 15.044], [-5.434, 5.492, 15.166], [-0.581, 2.789, 15.247], [-4.952, 9.9, 15.102], [-2.248, 5.108, 15.332], [-9.513, 9.236, 15.324], [-6.963, 8.067, 15.299], [-2.512, 2.797, 17.444], [-1.792, 7.356, 17.294], [2.34, 3.981, 17.118], [-5.162, 8.078, 17.513], [-3.82, 5.49, 17.578], [-9.867, 7.156, 17.405], [-6.948, 6.023, 17.463], [-0.696, 4.796, 17.637], [0.428, 2.058, 17.718], [-8.001, 9.144, 17.702], [0.988, 4.345, 19.736], [-7.64, 11.364, 19.69], [-2.306, 5.194, 19.929], [-5.36, 6.007, 19.865], [-8.355, 6.68, 19.773], [-1.048, 2.515, 19.98], [-9.525, 9.388, 20.029], [-0.279, 7.04, 19.788], [-3.344, 7.833, 19.721], [-6.506, 8.663, 19.936], [0.561, 2.104, 22.448], [-8.058, 9.073, 22.408], [-2.608, 2.866, 22.274], [-1.884, 7.32, 22.102], [-4.837, 8.198, 22.093], [2.418, 4.079, 22.194], [-6.04, 10.903, 22.078], [-0.606, 4.735, 22.127], [-3.906, 5.493, 22.231], [-6.86, 6.358, 22.255]]}}, {"contact_face": "(111)", "contact_strains_percent": [-0.2, -4.0], "area_angstrom2": 88.8, "formula": "Au30Mg33Si96", "electron_barrier_eV": 0.41, "hole_barrier_eV": 0.71, "interface_energy_J_per_m2": 0.93, "k_mesh": [4, 2, 1], "largest_force_eV_per_angstrom": 0.038, "relaxation_settled": true, "thickest_mixed_layer_angstrom": 0.0, "contact_atoms": 63, "contact_atoms_over_3.6_angstrom_from_the_semiconductors": 39, "structure_from_the_learned_potential": {"lattice_angstrom": [[-7.693, 0.0, 0.0], [-3.846, -11.539, 0.0], [-0.287, 1.127, 34.379]], "species": ["Au", "Au", "Au", "Au", "Au", "Mg", "Mg", "Mg", "Mg", "Mg", "Au", "Au", "Au", "Au", "Au", "Mg", "Mg", "Mg", "Mg", "Si", "Si", "Si", "Si", "Si", "Si", "Si", "Si", "Si", "Si", "Si", "Si", "Si", "Si", "Si", "Si", "Si", "Si", "Si", "Si", "Si", "Si", "Si", "Si", "Si", "Si", "Si", "Si", "Si", "Si", "Si", "Si", "Si", "Si", "Si", "Si", "Si", "Si", "Si", "Si", "Si", "Si", "Si", "Si", "Si", "Si", "Si", "Si", "Si", "Si", "Si", "Si", "Si", "Si", "Si", "Si", "Si", "Si", "Si", "Si", "Si", "Si", "Si", "Si", "Si", "Si", "Si", "Si", "Si", "Si", "Si", "Si", "Si", "Si", "Si", "Si", "Si", "Si", "Si", "Si", "Si", "Si", "Si", "Si", "Si", "Si", "Si", "Si", "Si", "Si", "Si", "Si", "Si", "Si", "Si", "Si", "Mg", "Mg", "Mg", "Mg", "Au", "Au", "Au", "Au", "Au", "Mg", "Mg", "Mg", "Mg", "Mg", "Au", "Au", "Au", "Au", "Au", "Mg", "Mg", "Mg", "Mg", "Mg", "Au", "Au", "Au", "Au", "Au", "Mg", "Mg", "Mg", "Mg", "Mg", "Au", "Au", "Au", "Au", "Au", "Mg", "Mg", "Mg", "Mg", "Mg"], "cartesian_positions_angstrom": [[-5.513, -5.314, -14.288], [-5.542, -10.05, -14.352], [-9.286, -7.674, -14.187], [-1.67, -3.121, -14.24], [-5.475, -0.698, -14.132], [-10.65, -9.912, -13.397], [-2.941, -5.445, -13.35], [-6.637, -7.68, -13.342], [-6.796, -3.033, -13.338], [-2.91, -0.791, -13.273], [-8.0, -9.873, -12.548], [-7.995, -5.482, -12.531], [-4.156, -3.088, -12.494], [-0.278, -0.722, -12.458], [-4.063, -7.683, -12.276], [-5.522, -5.123, -11.501], [-5.509, -10.188, -11.544], [-1.686, -3.519, -11.378], [-5.542, -0.206, -11.283], [-3.822, -1.957, -10.32], [-7.661, -1.864, -10.3], [-7.726, -8.918, -10.257], [-7.731, -6.438, -10.244], [-3.796, -6.485, -10.015], [-3.793, -8.878, -10.019], [-1.9, -1.862, -8.918], [-5.737, -1.979, -8.914], [-9.555, -5.849, -8.838], [-9.549, -9.521, -8.847], [-5.813, -5.889, -8.829], [-5.812, -9.487, -8.841], [-1.906, -3.828, -7.561], [-5.75, -0.006, -7.564], [-5.782, -11.485, -7.539], [-5.78, -3.891, -7.532], [-9.594, -7.687, -7.375], [-5.793, -7.692, -7.359], [-7.7, -7.693, -6.042], [-7.696, -3.855, -6.148], [-3.842, -7.693, -6.075], [-3.837, -3.856, -6.166], [-3.849, 0.012, -6.149], [0.009, 0.012, -6.17], [-7.693, -5.77, -4.76], [-7.693, -1.923, -4.76], [-3.846, -5.77, -4.76], [-3.846, -1.923, -4.76], [-7.693, -9.616, -4.76], [-3.846, -9.616, -4.76], [-5.77, -9.616, -3.4], [-5.77, -5.77, -3.4], [-9.616, -9.616, -3.4], [-1.923, -5.77, -3.4], [-1.923, -1.923, -3.4], [-5.77, -1.923, -3.4], [-5.77, -7.693, -2.04], [-5.77, -3.846, -2.04], [-9.616, -7.693, -2.04], [-1.923, -3.846, -2.04], [-1.923, 0.0, -2.04], [-5.77, 0.0, -2.04], [0.0, 0.0, -0.68], [-3.846, -7.693, -0.68], [-3.846, 0.0, -0.68], [-7.693, -7.693, -0.68], [-7.693, -3.846, -0.68], [-3.846, -3.846, -0.68], [-3.846, -9.616, 0.68], [-3.846, -5.77, 0.68], [-7.693, -9.616, 0.68], [-7.693, -5.77, 0.68], [-7.693, -1.923, 0.68], [-3.846, -1.923, 0.68], [-5.77, -1.923, 2.04], [-9.616, -9.616, 2.04], [-1.923, -1.923, 2.04], [-5.77, -9.616, 2.04], [-5.77, -5.77, 2.04], [-1.923, -5.77, 2.04], [-5.77, 0.0, 3.4], [-9.616, -7.693, 3.4], [-1.923, 0.0, 3.4], [-5.77, -7.693, 3.4], [-5.77, -3.846, 3.4], [-1.923, -3.846, 3.4], [-3.846, -3.846, 4.76], [-3.846, 0.0, 4.76], [-7.693, -3.846, 4.76], [0.0, 0.0, 4.76], [-3.846, -7.693, 4.76], [-7.693, -7.693, 4.76], [-3.841, -1.923, 6.041], [-7.691, -9.628, 6.15], [-7.699, -1.923, 6.074], [-3.853, -9.628, 6.171], [-3.842, -5.76, 6.149], [-7.701, -5.759, 6.167], [-5.748, -1.924, 7.357], [-1.948, -1.928, 7.374], [-9.603, -9.669, 7.541], [-5.758, -5.721, 7.533], [-5.788, -9.607, 7.561], [-1.94, -5.785, 7.561], [-1.988, -0.092, 8.842], [-5.726, -3.724, 8.831], [-1.986, -3.764, 8.838], [-5.728, -0.132, 8.838], [-9.636, -7.752, 8.917], [-5.798, -7.635, 8.914], [-7.745, -3.132, 10.017], [-7.747, -0.738, 10.017], [-3.812, -0.693, 10.251], [-3.808, -3.174, 10.247], [-3.878, -7.752, 10.301], [-7.715, -7.672, 10.322], [-5.986, -9.438, 11.253], [-2.159, -6.074, 11.354], [-9.876, -10.964, 11.537], [-6.017, -4.487, 11.499], [-7.471, -1.934, 12.271], [-3.569, -8.9, 12.456], [-7.388, -6.522, 12.486], [-7.384, -11.284, 12.545], [-3.543, -4.135, 12.534], [-4.742, -6.587, 13.324], [-8.625, -8.824, 13.257], [-4.9, -1.937, 13.334], [-4.736, -11.248, 13.393], [-8.596, -4.168, 13.347], [-6.063, -8.922, 14.116], [-2.176, -6.497, 14.225], [-2.254, -1.942, 14.191], [-9.846, -11.105, 14.342], [-6.025, -4.308, 14.284], [-7.314, -1.94, 15.19], [-7.226, -11.176, 15.334], [-3.458, -8.818, 15.253], [-7.23, -6.599, 15.288], [-3.418, -4.235, 15.321], [-4.6, -11.185, 16.27], [-8.53, -8.86, 16.169], [-4.614, -6.545, 16.316], [-8.48, -4.252, 16.2], [-4.716, -1.919, 16.215], [-5.91, -4.245, 17.188], [-2.105, -1.947, 17.152], [-9.73, -11.147, 17.246], [-5.941, -8.884, 17.123], [-9.719, -6.543, 17.22], [-7.212, -1.947, 18.06], [-7.142, -11.17, 18.205], [-3.378, -8.845, 18.103], [-7.108, -6.573, 18.155], [-3.34, -4.24, 18.178], [-4.508, -6.55, 19.186], [-8.404, -4.26, 19.057], [-4.595, -1.894, 19.082], [-4.521, -11.209, 19.119], [-8.446, -8.851, 19.039]]}, "structure_relaxed_in_r2scan": {"lattice_angstrom": [[-7.693, 0.0, 0.0], [-3.846, -11.539, 0.0], [-0.355, 1.088, 34.43]], "species": ["Au", "Au", "Au", "Au", "Au", "Mg", "Mg", "Mg", "Mg", "Mg", "Au", "Au", "Au", "Au", "Au", "Mg", "Mg", "Mg", "Mg", "Si", "Si", "Si", "Si", "Si", "Si", "Si", "Si", "Si", "Si", "Si", "Si", "Si", "Si", "Si", "Si", "Si", "Si", "Si", "Si", "Si", "Si", "Si", "Si", "Si", "Si", "Si", "Si", "Si", "Si", "Si", "Si", "Si", "Si", "Si", "Si", "Si", "Si", "Si", "Si", "Si", "Si", "Si", "Si", "Si", "Si", "Si", "Si", "Si", "Si", "Si", "Si", "Si", "Si", "Si", "Si", "Si", "Si", "Si", "Si", "Si", "Si", "Si", "Si", "Si", "Si", "Si", "Si", "Si", "Si", "Si", "Si", "Si", "Si", "Si", "Si", "Si", "Si", "Si", "Si", "Si", "Si", "Si", "Si", "Si", "Si", "Si", "Si", "Si", "Si", "Si", "Si", "Si", "Si", "Si", "Si", "Mg", "Mg", "Mg", "Mg", "Au", "Au", "Au", "Au", "Au", "Mg", "Mg", "Mg", "Mg", "Mg", "Au", "Au", "Au", "Au", "Au", "Mg", "Mg", "Mg", "Mg", "Mg", "Au", "Au", "Au", "Au", "Au", "Mg", "Mg", "Mg", "Mg", "Mg", "Au", "Au", "Au", "Au", "Au", "Mg", "Mg", "Mg", "Mg", "Mg"], "cartesian_positions_angstrom": [[-5.514, -5.262, -14.333], [-5.561, -10.039, -14.4], [-9.26, -7.668, -14.245], [-1.675, -3.103, -14.255], [-5.454, -0.688, -14.104], [-10.643, -9.895, -13.442], [-2.93, -5.454, -13.373], [-6.592, -7.651, -13.388], [-6.786, -3.02, -13.335], [-2.883, -0.778, -13.262], [-7.986, -9.814, -12.571], [-7.993, -5.499, -12.542], [-4.125, -3.098, -12.472], [-0.238, -0.696, -12.432], [-4.015, -7.684, -12.265], [-5.497, -5.17, -11.54], [-5.489, -10.14, -11.589], [-1.655, -3.518, -11.397], [-5.512, -0.124, -11.248], [-3.826, -1.918, -10.319], [-7.649, -1.876, -10.284], [-7.742, -8.927, -10.247], [-7.744, -6.455, -10.244], [-3.801, -6.507, -9.995], [-3.796, -8.888, -9.993], [-1.898, -1.858, -8.919], [-5.728, -2.003, -8.908], [-9.555, -5.847, -8.835], [-9.55, -9.542, -8.827], [-5.829, -5.89, -8.837], [-5.828, -9.503, -8.845], [-1.911, -3.822, -7.563], [-5.751, -0.03, -7.557], [-5.792, -11.489, -7.533], [-5.787, -3.904, -7.524], [-9.598, -7.69, -7.378], [-5.804, -7.698, -7.375], [-7.701, -7.693, -6.042], [-7.702, -3.86, -6.145], [-3.85, -7.693, -6.082], [-3.84, -3.86, -6.165], [-3.853, 0.012, -6.142], [0.004, 0.011, -6.169], [-7.693, -5.77, -4.76], [-7.693, -1.923, -4.76], [-3.846, -5.77, -4.76], [-3.846, -1.923, -4.76], [-7.693, -9.616, -4.76], [-3.846, -9.616, -4.76], [-5.77, -9.616, -3.4], [-5.77, -5.77, -3.4], [-9.616, -9.616, -3.4], [-1.923, -5.77, -3.4], [-1.923, -1.923, -3.4], [-5.77, -1.923, -3.4], [-5.77, -7.693, -2.04], [-5.77, -3.846, -2.04], [-9.616, -7.693, -2.04], [-1.923, -3.846, -2.04], [-1.923, 0.0, -2.04], [-5.77, 0.0, -2.04], [0.0, 0.0, -0.68], [-3.846, -7.693, -0.68], [-3.846, 0.0, -0.68], [-7.693, -7.693, -0.68], [-7.693, -3.846, -0.68], [-3.846, -3.846, -0.68], [-3.846, -9.616, 0.68], [-3.846, -5.77, 0.68], [-7.693, -9.616, 0.68], [-7.693, -5.77, 0.68], [-7.693, -1.923, 0.68], [-3.846, -1.923, 0.68], [-5.77, -1.923, 2.04], [-9.616, -9.616, 2.04], [-1.923, -1.923, 2.04], [-5.77, -9.616, 2.04], [-5.77, -5.77, 2.04], [-1.923, -5.77, 2.04], [-5.77, 0.0, 3.4], [-9.616, -7.693, 3.4], [-1.923, 0.0, 3.4], [-5.77, -7.693, 3.4], [-5.77, -3.846, 3.4], [-1.923, -3.846, 3.4], [-3.846, -3.846, 4.76], [-3.846, 0.0, 4.76], [-7.693, -3.846, 4.76], [0.0, 0.0, 4.76], [-3.846, -7.693, 4.76], [-7.693, -7.693, 4.76], [-3.836, -1.923, 6.04], [-7.685, -9.628, 6.14], [-7.686, -1.923, 6.08], [-3.848, -9.627, 6.167], [-3.834, -5.756, 6.144], [-7.698, -5.756, 6.163], [-5.733, -1.916, 7.372], [-1.939, -1.924, 7.374], [-9.592, -9.665, 7.53], [-5.75, -5.71, 7.52], [-5.785, -9.582, 7.553], [-1.933, -5.792, 7.56], [-1.985, -0.072, 8.82], [-5.707, -3.725, 8.833], [-1.98, -3.767, 8.83], [-5.708, -0.111, 8.839], [-9.635, -7.756, 8.912], [-5.805, -7.61, 8.903], [-7.734, -3.106, 9.991], [-7.739, -0.724, 9.988], [-3.792, -0.686, 10.239], [-3.79, -3.156, 10.236], [-3.883, -7.728, 10.278], [-7.708, -7.703, 10.313], [-6.006, -9.494, 11.226], [-2.174, -6.079, 11.372], [-9.884, -11.013, 11.579], [-6.028, -4.435, 11.533], [-7.51, -1.926, 12.256], [-3.593, -8.916, 12.418], [-7.4, -6.507, 12.455], [-7.382, -11.33, 12.559], [-3.53, -4.112, 12.534], [-4.734, -6.588, 13.311], [-8.636, -8.828, 13.233], [-4.926, -1.955, 13.364], [-4.723, -11.25, 13.428], [-8.589, -4.154, 13.361], [-6.067, -8.917, 14.086], [-2.152, -6.506, 14.236], [-2.257, -1.937, 14.229], [-9.8, -11.103, 14.388], [-5.998, -4.341, 14.322], [-7.307, -1.95, 15.211], [-7.218, -11.165, 15.349], [-3.47, -8.831, 15.24], [-7.236, -6.619, 15.271], [-3.415, -4.243, 15.334], [-4.612, -11.205, 16.295], [-8.532, -8.857, 16.187], [-4.63, -6.552, 16.324], [-8.488, -4.277, 16.203], [-4.681, -1.921, 16.276], [-5.925, -4.253, 17.207], [-2.098, -1.969, 17.188], [-9.752, -11.152, 17.27], [-5.948, -8.895, 17.139], [-9.758, -6.54, 17.22], [-7.224, -1.955, 18.08], [-7.168, -11.189, 18.215], [-3.394, -8.842, 18.113], [-7.172, -6.586, 18.122], [-3.361, -4.232, 18.212], [-4.555, -6.561, 19.197], [-8.441, -4.269, 19.08], [-4.626, -1.892, 19.134], [-4.545, -11.219, 19.168], [-8.487, -8.883, 19.061]]}}], "notes_on_the_results": {"notes": ["the search could add or remove atoms at the chemical potentials given, as if from a reservoir, and the interface energy includes what that gained; had the two crystals been their only source, with pure elements left over, the same cells would give 0.96 J/m², or less if those elements reacted in turn"]}, "run_times": ["structure search with the learned potential PET-MAD, 5 runs (112 to 179 atoms): 541 to 1,045 s each on 16 vCPUs (AMD EPYC, Intel Xeon).", "r²SCAN relaxation in our DFT code, 4 runs (150 to 179 atoms): 176 to 230 s each on 16 vCPUs (AMD EPYC).", "r²SCAN single point in our DFT code (179 atoms): 569 s on 16 vCPUs (AMD EPYC).", "r²SCAN single point in our DFT code, 3 runs (150 to 169 atoms): 120 to 213 s each on 16 vCPUs (AMD EPYC, Intel Xeon)."]}